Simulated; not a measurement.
{"title": "A matched pair for the selective deposition of Ru: Ru(tmm)(CO)₃, with aniline as the inhibitor, on Ru(0001) and on fluorinated HfO₂", "precursor": "Ru(tmm)(CO)₃ [tricarbonyl(trimethylenemethane)ruthenium]", "inhibitor": "aniline", "co-reactant": "H₂ [hydrogen]", "series": ["Selective deposition: Ru(tmm)(CO)₃ [tricarbonyl(trimethylenemethane)ruthenium], after aniline, on two surfaces. The first is bare Ru(0001), and the second is each member in turn"], "method": "Plane-wave PAW DFT, on periodic slabs. Learned potentials quenched any glass and proposed the poses and paths, and r²SCAN+rVV10 refined the lowest, so it gives the structures, bond lengths and charges. The other functionals' energies are single points on those structures, with hybrids only where the slab has a gap. A lower pose or path may exist, and only a few sorts of first reaction were searched. On a layer those were up to three sorts at what is left of the surface, and one attack on the inhibitor.", "known_errors": "Such calculations failed our test of whether they predict a measured selectivity. A kinetic rule, which we fixed beforehand, turned their energies into a call of growth on one surface, on the other, or with no selectivity. It was right for 22 of 50 published cases (44%), where always saying “no selectivity” is right for 25. Of the 25 selective cases it got 6 and had 3 backwards, and it called 9 of the other 25 selective. Where all the functionals agreed it was right for 19 of 38. On 24 further cases it got 11, as does that same guess. This tests the slabs, the energies and that rule together, and says nothing of any one energy's accuracy. The simpler comparisons of rates that are given here weren't tested themselves, and neither they nor the methods' agreement should be read as a forecast of whether or where a film grows. Each surface is one small, ideal patch, which is taken to stay as it is. A rate is that of the most reactive site that was found, however scarce, so a face with few such sites can seem as reactive as one with many. Steps, grain boundaries, dirt, later reactions, the precursor's decomposition in the gas and the growth of nuclei are left out, so a ratio of first steps' rates isn't a film's selectivity. This method's transition states missed our check against measurements: r²SCAN+rVV10 put 18 of 19, mostly of small molecules on silicon and metals, lower against the gas than experiments do, and was off by 0.38 eV on average (76% of their mean size, or 3.7 decades in a rate at 250 °C), and rev-vdW-DF2 by 0.30 eV (59%). A second check judged r²SCAN+rVV10's mean errors by pass marks that we fixed beforehand. Its measurements are mostly of small molecules, and its desorptions mostly of weakly bound ones, near 200 K. The 55 free-energy barriers to desorption from metals were 22% off, mostly too high, which passes, but is no better than guessing one value for all (rev-vdW-DF2 was 30% off, mostly too low, and misses). Without Au and Ag r²SCAN+rVV10's error is 32%, which would miss. The 31 on bare oxides and graphite were 18% off, which passes (rev-vdW-DF2 was 29% off, and misses). The 20 prefactors of desorption were 1.5 decades off, mostly too high, which only just passes, but is no better than guessing one value for all. The 16 free-energy barriers to a first reaction on metals were 26% off, mostly too low, which misses (rev-vdW-DF2 was 26% off, mostly too low, and misses). The 14 free-energy barriers to a layer's decomposition on metals were 51% off, mostly too high, which misses, and is no better than guessing one value for all (rev-vdW-DF2 was 50% off, and misses). The worst was four times too high, in a perfect layer that left its fragments no free site, and 3 more layers gave no value. The 10 chances that a precursor reacts at a collision were 4.2 decades off, too high in 8, which misses, and is no better than guessing one value for all (rev-vdW-DF2 was 4.0 decades off, too high in 8, and misses). About half of those references are our estimates from the dose that saturates a face, whereas the calculation is for its best site. The 12 chances that H₂ or CH₄ reacts at a collision with a metal were 1.6 decades off, too high in 12, which passes (rev-vdW-DF2 was 1.0 decades off, too high in 10, and passes). The 43 full layers' densities were 27% off, which misses. On metals the outcome was right for 42 of 43 molecules that react on heating, and 18 of 27 that leave whole, which misses. Another 5 of its slowest cases hadn't ended. No rate was checked for a precursor of Mo, Ru or Hf, on a native oxide, or for any precursor on a layer. The fluorinated HfO₂ slab isn't in its lowest form. The values here count from the slab as it was prepared, unless they say otherwise.", "definitions": "Energies are electronic ones, in eV, with no zero-point term. A binding energy, a top and a reaction energy count from the surface and the molecule apart, and are negative where they lie lower. A reaction's top is its highest saddle, or what stands in for one, and its products may lie higher still. Its barrier is that top above the whole molecule's bound state, as it's given. No barrier was searched between that state and the gas or a path's start, so the desorption barrier is taken as the binding's size. A reaction's values are those of the site where its path was followed, and its product may lie lower at another. A table of the fastest reaction's rates takes each method's own fastest at each temperature. But on a layer each reaction's way in from the gas was followed too, and gives the top where it's the harder step. A layer's loss counts from the intact layer, with any co-reactant apart. It's that of one of the better-held molecules, so a weaker one may go sooner, and the last ones later. A method that has no value for it is given r²SCAN+rVV10's in the fates. Those and the uptakes are a freshly dosed layer's, before any co-reactant. A star marks what is bound to the surface, and ·H a molecule or ligand that has taken up a hydrogen.", "rates": {"about": "Rates are by transition-state theory, from each named method's energies on r²SCAN+rVV10's structures, with a value for each temperature. The spread is the range of the methods' logarithms. rev-vdW-DF2 and optB88-vdW are close kin, so their agreement shows little. Gases are ideal, with their translation, rigid rotation, symmetry number and spin. Calculated vibrations are r²SCAN+rVV10's harmonic ones, of the whole molecule and of the surface's light atoms that it engages. A small imaginary one counts as real, and any under 50 cm⁻¹ is raised to that. Estimated vibrations come from a rule of ours, which turns a gas's rigid motions into soft vibrations and is fitted to calculated ones, so their prefactors are only typical ones. On 919 calculated states, most of them outside that fit, it misses the free energy's thermal part by 12% on average (about 13-fold in a rate at 280 °C), and by far more with bulky ligands, so it's shifted to match a like calculated state where there is one. For a bulky precursor that is bonded or reacting on an insulator's layer, that shift instead comes from fits of ours to how tightly its structure is held, made on about 4,000 calculated states. With each face left out in turn, they miss those states' thermal part by 5% on average (about threefold in a rate at 250 °C). They're less sure in the most crowded states, and at a top that is no saddle. On a conductor's layer the same fits are used, and are less sure, since they were made on insulators. They're corrected there by half of their mean miss on the clean face, for that precursor or else for others. Every site is taken to cover 0.2 nm², to match the calculated one, to ignore its neighbours and to trap each molecule that strikes it while it's empty. Desorption follows from that by detailed balance. “At once” marks a constant over kT/h, about 10¹³ s⁻¹, where this theory fails and no spread is given. A reaction's rate is how fast an unreacted site is converted for good, if that were its only reaction. A product can fall back until its by-product leaves, or until a further step uses it up, which is assumed to take a second. Only the time that a site spends unreacted is counted, so a rate can exceed that step's. A layer's group that leaves as a molecule counts as lost only once it's in the gas. An H atom that splits off an arriving molecule on a metal is assumed not to return. The rate includes the wait for a molecule, so it can't exceed the collisions, and methods that all reach that limit may still differ on the barrier. Tunnelling, other conformers and a weakly bound molecule's free gliding are left out, so the spread isn't the whole error. These are single steps on an ideal face, and not rates of growth.", "celsius": [150, 250, 350], "pressures_Pa": {"precursor": 10, "inhibitor": 100, "co-reactant": 100}}, "surfaces": {"Ru(0001)": {"is": "bare Ru(0001)", "work_function_eV": {"r²SCAN+rVV10": 5.15}}, "fluorinated HfO₂": {"is": "amorphous HfO₂ with 6.7 F per nm²", "note": "This is one patch of 1.2 nm² of one glass, whose sites differ from each other and from other patches'.", "slab's_band_edges_from_the_vacuum_eV": {"r²SCAN+rVV10": {"highest_filled": -7.09, "lowest_empty": -2.74}, "HSE06-D3(BJ)": {"highest_filled": -7.78, "lowest_empty": -2.33}}}}, "precursor_on_the_clean_surfaces": {"Ru(0001)": {"doubts": ["Some of these results are doubtful; see the notes after them."], "whole_molecule": {"held_by": "10 bonds between its C and the face's Ru, 3 bonds between its Ru and the face's Ru and 1 bond between its O and the face's Ru", "shortest_distances_Å": {"its C to the face's Ru": 2.0, "its Ru to the face's Ru": 2.66, "its O to the face's Ru": 2.19}, "its_most_stretched_bond": "Ru–C, by 61%", "bader_charge_of_the_bound_molecule_e": -1.39, "binding_energy_eV": {"r²SCAN+rVV10": -4.17, "rev-vdW-DF2": -3.54, "optB88-vdW": -3.2, "spread": "0.97 eV (23%)"}, "vibrations": "calculated", "desorption": {"log10_prefactor_per_second_at_250_C": 18.9, "log10_rate_constant_per_second": {"r²SCAN+rVV10": [-32.3, -22.5, -15.8], "rev-vdW-DF2": [-24.7, -16.3, -10.7], "optB88-vdW": [-20.7, -13.1, -8.0], "spread": [11.6, 9.4, 7.8]}}}, "fastest_reaction_by_r²SCAN+rVV10_at_250_C": {"equation": "Ru(tmm)(CO)₃ → C₇H₅O₃Ru* + H*, by C–H scission", "doubts": ["Its top is the highest structure on the lowest way through all that DFT's search calculated, and may be no true saddle.", "Some of these results are doubtful; see the notes after them."], "sort": "scission of one of its C–H bonds", "lengths_at_its_top_Å": {"C–H, parting": 1.57}, "bader_charge_of_the_gas's_atoms_at_its_end_e": -1.74, "reaction_energy_eV": {"r²SCAN+rVV10": -4.55, "rev-vdW-DF2": -3.88, "optB88-vdW": -3.49, "spread": "1.06 eV (23%)"}, "vibrations": "calculated", "log10_prefactor_per_second_at_250_C": 13.1, "notes_on_the_results": {"doubts": ["An approximate top stands in for its transition state, so its rate is rough."]}}, "other_reactions": [{"equation": "Ru(tmm)(CO)₃ → Ru(tmm)(CO)₂* + CO*", "doubts": ["Some of these results are doubtful; see the notes after them."], "r²SCAN+rVV10": {"reaction_energy_eV": -4.26}, "notes_on_the_results": {"doubts": ["At 250 °C its product mostly falls back.", "Its top has no imaginary vibration among the atoms that were moved, so it's very flat, or needs more of the face to move.", "Its reaction energy is that of a lower form of the product, to which no way was calculated."]}}], "notes_on_the_results": {"doubts": ["The bound molecule has a bond far longer than in the gas (Ru–C, by 61%), so it's only loosely called whole. Its binding, and the barriers that count from it, are those of a molecule that has already opened or partly come apart."]}}, "fluorinated HfO₂": {"cell": "1.19 nm², 97 atoms before the gas, 1×1 k-points and 570 eV", "whole_molecule": {"held_by": "1 bond between its O and the face's Hf", "shortest_distances_Å": {"its O to the face's Hf": 2.44}, "bader_charge_of_the_bound_molecule_e": 0.04, "binding_energy_eV": {"r²SCAN+rVV10": -1.08, "rev-vdW-DF2": -0.8, "optB88-vdW": -1.08, "HSE06-D3(BJ)": -1.14, "ωB97M-V": -1.09, "spread": "0.34 eV (31%)"}, "vibrations": "calculated", "desorption": {"log10_prefactor_per_second_at_250_C": 17.7, "log10_rate_constant_per_second": {"r²SCAN+rVV10": [6.1, 8.4, 9.8], "rev-vdW-DF2": [9.4, 11.0, 12.1], "optB88-vdW": [6.1, 8.3, 9.8], "HSE06-D3(BJ)": [5.4, 7.8, 9.3], "ωB97M-V": [6.0, 8.2, 9.7], "spread": [4.0, 3.2, 2.8]}}}, "fastest_reaction_by_r²SCAN+rVV10_at_250_C": {"equation": "Ru(tmm)(CO)₃ → Ru(tmm)(CO)₂* + CO", "sort": "loss of its CO to the gas", "lengths_at_its_top_Å": {"Ru–C, parting": 2.64, "Ru–F, forming": 2.66}, "reaction_energy_with_the_by_product_in_the_gas_eV": {"r²SCAN+rVV10": 0.81, "rev-vdW-DF2": 1.03, "optB88-vdW": 0.77, "HSE06-D3(BJ)": 0.75, "ωB97M-V": 0.66, "spread": "0.37 eV (46%)"}, "desorption_barrier_of_the_by_product_eV": {"r²SCAN+rVV10": 0.27, "rev-vdW-DF2": 0.16, "optB88-vdW": 0.24, "HSE06-D3(BJ)": 0.1, "ωB97M-V": 0.16, "spread": "0.17 eV (63%)"}, "vibrations": "calculated", "log10_prefactor_per_second_at_250_C": 12.8}}}, "inhibitor_on_the_clean_surfaces": {"Ru(0001)": {"whole_molecule": {"held_by": "3 bonds between its C and the face's Ru and 1 bond between its N and the face's Ru", "shortest_distances_Å": {"its C to the face's Ru": 2.15, "its N to the face's Ru": 2.21}, "its_most_stretched_bond": "C–C, by 4%", "bader_charge_of_the_bound_molecule_e": -0.29, "binding_energy_eV": {"r²SCAN+rVV10": -3.48, "rev-vdW-DF2": -3.03, "optB88-vdW": -2.75, "spread": "0.73 eV (21%)"}, "vibrations": "calculated", "desorption": {"log10_prefactor_per_second_at_250_C": 19.0, "log10_rate_constant_per_second": {"r²SCAN+rVV10": [-22.2, -14.3, -8.9], "rev-vdW-DF2": [-16.8, -10.0, -5.3], "optB88-vdW": [-13.5, -7.2, -3.0], "spread": [8.7, 7.1, 5.9]}}}, "fastest_reaction_by_r²SCAN+rVV10_at_250_C": {"equation": "aniline → NHPh* + H*, by N–H scission", "doubts": ["Some of these results are doubtful; see the notes after them."], "sort": "scission of its N–H bond", "lengths_at_its_top_Å": {"N–H, parting": 1.45}, "bader_charge_of_the_gas's_atoms_at_its_end_e": -1.01, "reaction_energy_eV": {"r²SCAN+rVV10": -3.47, "rev-vdW-DF2": -3.03, "optB88-vdW": -2.73, "spread": "0.74 eV (21%)"}, "vibrations": "calculated and estimated", "log10_prefactor_per_second_at_250_C": 13.3, "notes_on_the_results": {"doubts": ["By r²SCAN+rVV10 at 250 °C its H could return within a second, so its rate holds only if that H is carried off.", "Its reaction energy is that of a lower form of the product, to which no way was calculated."]}}, "other_reactions": [{"equation": "aniline → C₆H₆N* + H*, by C–H scission", "r²SCAN+rVV10": {"reaction_energy_eV": -3.14}}]}, "fluorinated HfO₂": {"cell": "1.19 nm², 97 atoms before the gas, 1×1 k-points and 570 eV", "doubts": ["Some of these results are doubtful; see the notes after them."], "whole_molecule": {"held_by": "1 bond between its N and the face's Hf and 1 hydrogen bond between its H and the face's F", "shortest_distances_Å": {"its N to the face's Hf": 2.37, "its H to the face's F": 1.97}, "its_most_stretched_bond": "N–C, by 4%", "bader_charge_of_the_bound_molecule_e": 0.12, "binding_energy_eV": {"r²SCAN+rVV10": -1.55, "rev-vdW-DF2": -1.36, "optB88-vdW": -1.51, "HSE06-D3(BJ)": -1.63, "ωB97M-V": -1.56, "spread": "0.27 eV (17%)"}, "vibrations": "calculated", "desorption": {"log10_prefactor_per_second_at_250_C": 17.5, "log10_rate_constant_per_second": {"r²SCAN+rVV10": [0.7, 3.9, 6.1], "rev-vdW-DF2": [3.0, 5.8, 7.6], "optB88-vdW": [1.2, 4.3, 6.4], "HSE06-D3(BJ)": [-0.3, 3.1, 5.4], "ωB97M-V": [0.6, 3.8, 6.0], "spread": [3.3, 2.7, 2.2]}}}, "fastest_reaction_by_r²SCAN+rVV10_at_250_C": {"equation": "F* + aniline → NHPh* + HF", "sort": "condensation of its N–H with the face's F", "lengths_at_its_top_Å": {"H–N, parting": 2.26, "H–F, forming": 0.94, "N–Hf, forming": 2.46}, "reaction_energy_with_the_by_product_in_the_gas_eV": {"r²SCAN+rVV10": 0.96, "rev-vdW-DF2": 1.16, "optB88-vdW": 1.08, "HSE06-D3(BJ)": 0.81, "ωB97M-V": 0.81, "spread": "0.35 eV (36%)"}, "desorption_barrier_of_the_by_product_eV": {"r²SCAN+rVV10": 1.16, "rev-vdW-DF2": 1.05, "optB88-vdW": 1.1, "HSE06-D3(BJ)": 1.02, "ωB97M-V": 1.08, "spread": "0.14 eV (12%)"}, "vibrations": "calculated", "log10_prefactor_per_second_at_250_C": 12.5}, "other_reactions": [{"equation": "aniline → NHPh* + H*, by N–H scission", "r²SCAN+rVV10": {"reaction_energy_eV": -0.48}, "notes_on_the_results": {"doubts": ["At 250 °C its product mostly falls back."]}}], "notes_on_the_results": {"doubts": ["The face has rearranged under the bound molecule, in that 1 of its Hf–F bonds parted. The binding includes that, and no barrier to it was searched for."]}}}, "inhibitor_layers": {"Ru(0001)": {"form": "a layer of C₆H₆N from aniline, held by N–Ru and C–Ru bonds (aniline → C₆H₆N* + ½ H₂)", "molecules_in_the_cell": 3, "molecules_per_nm2": 1.9, "height_Å": 2.6, "bonds_to_the_face": {"N–Ru": {"for_each_molecule": 1.0, "mean_Å": 2.14}, "C–Ru": {"for_each_molecule": 4.7, "mean_Å": 2.28}}, "share_of_the_face_hidden_from_above": 0.74, "widest_opening_from_above_Å": 3.6, "widest_opening_with_one_missing_Å": 6.8, "energy_of_adding_the_first_eV": {"r²SCAN+rVV10": -2.85, "rev-vdW-DF2": -2.47, "optB88-vdW": -2.26, "spread": "0.59 eV (21%)"}, "loss_by_H₂": {"equation": "C₆H₆N* + H₂ → aniline + H*", "doubts": ["Some of these results are doubtful; see the notes after them."], "note": "In r²SCAN+rVV10 its top is crossed far faster than this, and the rate is set by the escape of what leaves.", "reaction_energy_with_the_by_product_adsorbed_eV": {"rev-vdW-DF2": -0.86, "optB88-vdW": -0.77}, "reaction_energy_with_the_by_product_in_the_gas_eV": {"r²SCAN+rVV10": 1.84, "rev-vdW-DF2": 1.58, "optB88-vdW": 1.45, "spread": "0.39 eV (21%)"}, "vibrations": "calculated", "log10_rate_per_molecule_per_second": {"r²SCAN+rVV10": [-14.5, -9.3, -6.3], "rev-vdW-DF2": [-10.7, -6.8, -4.2], "optB88-vdW": [-9.2, -5.6, -3.2], "spread": [5.3, 3.7, 3.1]}, "notes_on_the_results": {"doubts": ["The layer is crowded, in that its weakest molecule gains 0.5 eV less than a lone one in r²SCAN+rVV10. Any one molecule's loss can relieve that, so a fast loss may only thin the layer."]}}}, "fluorinated HfO₂": {"form": "a layer of whole aniline molecules (aniline → aniline*)", "molecules_in_the_cell": 4, "molecules_per_nm2": 3.3, "height_Å": 3.8, "bonds_to_the_face": {"N–Hf": {"for_each_molecule": 1.0, "mean_Å": 2.47}}, "share_of_the_face_hidden_from_above": 0.93, "widest_opening_from_above_Å": 1.8, "widest_opening_with_one_missing_Å": 3.7, "energy_of_adding_the_first_eV": {"r²SCAN+rVV10": -1.55, "rev-vdW-DF2": -1.36, "optB88-vdW": -1.51, "HSE06-D3(BJ)": -1.63, "ωB97M-V": -1.56, "spread": "0.27 eV (17%)"}}}, "precursor_on_a_full_layer": {"Ru(0001)": {"cell": "1.57 nm², with 139 atoms in the slab and its layer, 2×2 k-points and a cutoff of 540 eV", "not_searched": ["No further reaction was searched, since in the learned potential the precursor reacts freely with the face itself."], "whole_molecule": {"held_by": "bonding of its C to the face's Ru, bonding of its Ru to the face's Ru, bonding of its O to the face's Ru and hydrogen bonding of its O to an inhibitor's H", "shortest_distances_Å": {"its C to the face's Ru": 1.94}, "height_of_its_Ru_above_the_undisturbed_layer's_highest_heavy_atom_Å": 0.1, "bader_charge_of_the_bound_molecule_e": -1.5, "binding_energy_eV": {"r²SCAN+rVV10": -3.82, "rev-vdW-DF2": -3.33, "optB88-vdW": -3.19, "spread": "0.63 eV (16%)"}, "vibrations": "estimated", "desorption": {"log10_prefactor_per_second_at_250_C": 20.4, "log10_rate_constant_per_second": {"r²SCAN+rVV10": [-24.7, -16.1, -10.2], "rev-vdW-DF2": [-18.9, -11.3, -6.3], "optB88-vdW": [-17.1, -9.9, -5.1], "spread": [7.6, 6.2, 5.1]}}}, "fastest_reaction_by_r²SCAN+rVV10_at_250_C": {"equation": "Ru(tmm)(CO)₃ → Ru(tmm)(CO)₂* + CO*", "doubts": ["Some of these results are doubtful; see the notes after them."], "sort": "scission of its Ru–CO bond", "lengths_at_its_top_Å": {"Ru–C, parting": 2.75}, "reaction_energy_eV": {"r²SCAN+rVV10": -4.05, "rev-vdW-DF2": -3.57, "optB88-vdW": -3.37, "spread": "0.68 eV (17%)"}, "vibrations": "estimated", "log10_prefactor_per_second_at_250_C": 12.9, "notes_on_the_results": {"doubts": ["By r²SCAN+rVV10 at 250 °C its product mostly falls back, so its rate rests on the assumed further step, and would be higher if that is quicker."]}}}, "fluorinated HfO₂": {"note": "These take the layer as given, though r²SCAN+rVV10 doesn't show it to stay at 150 or 250 or 350 °C.", "cell": "1.19 nm², with 153 atoms in the slab and its layer, 1×1 k-points and a cutoff of 570 eV", "not_searched": ["No attack on the inhibitor was searched, since none of the usual sorts suits it and this precursor."], "whole_molecule": {"held_by": "no bond or hydrogen bond, going by distances", "shortest_distances_Å": {"its H to the face's F": 2.36}, "height_of_its_Ru_above_the_undisturbed_layer's_highest_heavy_atom_Å": 2.0, "bader_charge_of_the_bound_molecule_e": -0.01, "binding_energy_eV": {"r²SCAN+rVV10": -0.61, "rev-vdW-DF2": -0.52, "optB88-vdW": -0.77, "HSE06-D3(BJ)": -0.62, "ωB97M-V": -0.69, "spread": "0.25 eV (41%)"}, "vibrations": "estimated", "desorption": {"log10_prefactor_per_second_at_250_C": 17.6, "log10_rate_constant_per_second": {"r²SCAN+rVV10": [11.6, 12.7, "at once"], "rev-vdW-DF2": [12.7, "at once", "at once"], "optB88-vdW": [9.7, 11.2, 12.2], "HSE06-D3(BJ)": [11.5, 12.7, "at once"], "ωB97M-V": [10.7, 12.0, 12.9], "spread": [3.0, null, null]}}}}}, "precursor_on_a_layer_with_one_molecule_missing": {"Ru(0001)": {"cell": "1.57 nm², with 126 atoms in the slab and its layer, 2×2 k-points and a cutoff of 540 eV", "not_searched": ["No further reaction was searched, since in the learned potential the precursor reacts freely with the face itself."], "whole_molecule": {"held_by": "bonding of its C to the face's Ru, bonding of its Ru to the face's Ru and bonding of its O to the face's Ru", "shortest_distances_Å": {"its C to the face's Ru": 1.94}, "height_of_its_Ru_above_the_undisturbed_layer's_highest_heavy_atom_Å": 0.1, "bader_charge_of_the_bound_molecule_e": -1.24, "binding_energy_eV": {"r²SCAN+rVV10": -4.12, "rev-vdW-DF2": -3.48, "optB88-vdW": -3.31, "spread": "0.81 eV (20%)"}, "vibrations": "estimated", "desorption": {"log10_prefactor_per_second_at_250_C": 18.9, "log10_rate_constant_per_second": {"r²SCAN+rVV10": [-30.0, -20.6, -14.3], "rev-vdW-DF2": [-22.3, -14.4, -9.1], "optB88-vdW": [-20.3, -12.8, -7.7], "spread": [9.7, 7.8, 6.6]}}}, "fastest_reaction_by_r²SCAN+rVV10_at_250_C": {"equation": "Ru(tmm)(CO)₃ → Ru(tmm)(CO)₂* + CO*", "doubts": ["Some of these results are doubtful; see the notes after them."], "sort": "scission of its Ru–CO bond", "lengths_at_its_top_Å": {"Ru–C, parting": 2.36}, "reaction_energy_eV": {"r²SCAN+rVV10": -4.14, "rev-vdW-DF2": -3.57, "optB88-vdW": -3.38, "spread": "0.76 eV (18%)"}, "vibrations": "estimated", "log10_prefactor_per_second_at_250_C": 12.9, "notes_on_the_results": {"doubts": ["By r²SCAN+rVV10 at 250 °C its product mostly falls back, so its rate rests on the assumed further step, and would be higher if that is quicker, as when its parts move apart on the metal or one of them desorbs."]}}}, "fluorinated HfO₂": {"note": "These take the layer as given, though r²SCAN+rVV10 doesn't show it to stay at 150 or 250 or 350 °C.", "cell": "1.19 nm², with 139 atoms in the slab and its layer, 1×1 k-points and a cutoff of 570 eV", "not_searched": ["No attack on the inhibitor was searched, since none of the usual sorts suits it and this precursor."], "whole_molecule": {"held_by": "no bond or hydrogen bond, going by distances", "shortest_distances_Å": {"its O to an inhibitor's H": 2.31}, "height_of_its_Ru_above_the_undisturbed_layer's_highest_heavy_atom_Å": -0.5, "bader_charge_of_the_bound_molecule_e": -0.01, "binding_energy_eV": {"r²SCAN+rVV10": -0.74, "rev-vdW-DF2": -0.64, "optB88-vdW": -0.96, "HSE06-D3(BJ)": -0.79, "ωB97M-V": -0.75, "spread": "0.32 eV (43%)"}, "vibrations": "estimated", "desorption": {"log10_prefactor_per_second_at_250_C": 17.6, "log10_rate_constant_per_second": {"r²SCAN+rVV10": [10.1, 11.5, 12.5], "rev-vdW-DF2": [11.3, 12.5, "at once"], "optB88-vdW": [7.5, 9.4, 10.7], "HSE06-D3(BJ)": [9.5, 11.1, 12.1], "ωB97M-V": [9.9, 11.4, 12.4], "spread": [3.8, 3.1, null]}}}, "fastest_reaction_by_r²SCAN+rVV10_at_250_C": {"equation": "Ru(tmm)(CO)₃ → Ru(tmm)(CO)₂* + CO", "sort": "loss of its CO to the gas", "lengths_at_its_top_Å": {"Ru–C, parting": 2.85, "Ru–F, forming": 2.83}, "reaction_energy_with_the_by_product_in_the_gas_eV": {"r²SCAN+rVV10": 1.19, "rev-vdW-DF2": 1.35, "optB88-vdW": 1.06, "HSE06-D3(BJ)": 1.11, "ωB97M-V": 0.84, "spread": "0.51 eV (43%)"}, "desorption_barrier_of_the_by_product_eV": {"r²SCAN+rVV10": 0.31, "rev-vdW-DF2": 0.27, "optB88-vdW": 0.39, "HSE06-D3(BJ)": 0.33, "ωB97M-V": 0.33, "spread": "0.12 eV (39%)"}, "vibrations": "estimated", "log10_prefactor_per_second_at_250_C": 13.2}}}, "comparison": {"about": "These are calculated steps on ideal slabs, and no forecast of whether or where a film grows, even where the methods agree. A rule that we built on such steps called 22 of 50 published cases of selective deposition rightly (44%), where always saying “no selectivity” gets 25. What follows comes from the same states as the rates above. The precursor's uptake is how often an empty site gains it for at least a second. Where the bound molecule stays that long, every collision is assumed to count, less any that a calculated saddle before that state turns back. Otherwise it's the collisions times the chance of its likeliest reaction that leaves its central atom there. It has a range where a product can fall back or carry that atom off, or where the whole molecule, if it ignored its neighbours, would fill most sites but leaves within a second, as the further step that uses that state up takes a second or no time. Where r²SCAN+rVV10 has a by-product leave within that second, its calculated exit is the further step, and gives no range. By our own criterion the inhibitor stays where a lone molecule takes the layer's form within 100 s at 100 Pa, and then can't return to the gas within a second. A form that loses an H to a metal, or an acidic one to a bare metallic nitride's N or a metal's adsorbed O (whose hop to the metal is assumed), stays instead unless it's over 0.2 eV uphill in free energy, with that H adsorbed or gone as H₂ at 0.1 Pa, and always where we lack the H's energy. The layer is then taken to be complete, unless heat removes one of its molecules, or takes one over the top of a scission on a metal (other than a β hydrogen's), within a second, which may only thin it, and the precursor then has no rate. Nor has it where a form that wouldn't last crosses such a top, or loses one of two fragments other than H, sooner than it returns to the gas. Otherwise, where no form stays the surface is taken to be clean, though a few molecules may still break there, and where only another form does, whose layer wasn't calculated, the precursor has no rate. A layer is full by our own cut-off on what a further molecule gains, and a missing molecule's site is as it was before the inhibitor came. Further bonds, cross-links and reactions of a molecule's leftover ligands are left out, and only a few sorts of loss were searched. A form that has given off a by-product is assumed not to return, though on a hydroxylated oxide it might, by taking a neighbouring OH's proton.", "the_inhibitor's_fate": {"Ru(0001)": {"note": "These leave out its decomposition, which has no calculated rate.", "r²SCAN+rVV10": ["stays unless it decomposes", "stays unless it decomposes", "stays unless it decomposes"], "rev-vdW-DF2": ["stays unless it decomposes", "stays unless it decomposes", "stays unless it decomposes"], "optB88-vdW": ["stays unless it decomposes", "stays unless it decomposes", "stays unless it decomposes"]}, "fluorinated HfO₂": {"r²SCAN+rVV10": ["reacts too slowly to stay", "reacts too slowly to stay", "reacts too slowly to stay"], "rev-vdW-DF2": ["reacts too slowly to stay", "reacts too slowly to stay", "reacts too slowly to stay"], "optB88-vdW": ["reacts too slowly to stay", "reacts too slowly to stay", "reacts too slowly to stay"], "HSE06-D3(BJ)": ["is thinned by heat", "reacts too slowly to stay", "reacts too slowly to stay"], "ωB97M-V": ["reacts too slowly to stay", "reacts too slowly to stay", "reacts too slowly to stay"]}}, "log10_of_the_precursor's_uptake_on_Ru(0001)_over_that_on_fluorinated HfO₂": {"without the inhibitor": {"r²SCAN+rVV10": [13.5, 11.9, 10.8], "rev-vdW-DF2": [16.7, 14.5, 12.9], "optB88-vdW": [12.9, 11.3, 10.3], "spread": [3.8, 3.2, 2.6]}}, "at_250_C": {"the inhibitor": "By r²SCAN+rVV10, on Ru(0001) the inhibitor stays unless it decomposes, and on fluorinated HfO₂ it reacts too slowly to stay. On Ru(0001) one more molecule would still lower the free energy, by about 0.2 eV, so a real layer may be denser, and may block better. On Ru(0001) no rate is given for the layer's loss by heat. The film's own surface is like Ru(0001), so in this model further doses of the inhibitor would fare on the film as they do there.", "without the inhibitor": "By r²SCAN+rVV10, on Ru(0001) the precursor binds by 4.2 eV and stays, and is assumed to be taken up at every collision, which is an upper limit, as any barrier on its way in is left out. On Ru(0001) its bound state already has a bond far longer than in the gas, and so is partly reacted. On fluorinated HfO₂ the precursor is taken up by reacting (Ru(tmm)(CO)₃ → Ru(tmm)(CO)₂* + CO), at about 10^-8 s⁻¹. Its calculated uptake is at least tenfold faster on Ru(0001) by all 3 methods."}}, "run_times": {"about": "Measured hours of all the calculations that this pair draws on, most of which other records share. A card is a GPU.", "programs": ["dft", "dft", "PET-MAD-S 1.6.0", "simple-dftd3 1.7"], "r²SCAN+rVV10": {"core_hours": 1292.56}, "rev-vdW-DF2": {"core_hours": 156.09}, "optB88-vdW": {"core_hours": 168.42}, "HSE06-D3(BJ)": {"core_hours": 140.45}, "ωB97M-V": {"core_hours": 397.42, "card_hours": 0.01}, "searches, and other runs": {"core_hours": 466.57, "card_hours": 0.27}}}